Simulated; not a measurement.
{"formula": "Sr2AgCuSe2F2", "space_group": "P-4m2", "property": "electronic permittivity and Born charges", "method": {"name": "HSE06 perturbation theory, with the ions held, on the structure from r²SCAN", "program": "dft", "known_error": "In our tests of HSE06 on 19 crystals without moments, the electronic permittivity was typically 2% from the measured one, and at worst 35% too low."}, "notes": ["The indices and the reflectance, at normal incidence, hold well below the gap and above the vibrations, and the polarisability is by Clausius and Mossotti's relation. A single permittivity is a mean over directions, and the single index and the reflectance follow from the mean electronic permittivity. The principal indices are listed lowest first, and the birefringence is their spread.", "Tensors have x along a and y in the plane of a and b, and a Born tensor is that of the atom at its site's listed position, with a row for each direction of the field. An element's sites are numbered in the structure's order.", "The remaining notes are on the crystal's structure and ground state.", "r²SCAN puts Cu's and Ag's filled d levels too high, so such a compound's gap is typically 0.6 to 1.1 eV too narrow, and can close."], "caution": "Some of these results are doubtful; see the notes after them.", "values": {"electronic_permittivity": 4.93, "refractive_index": 2.22, "principal_refractive_indices": [2.028, 2.311, 2.311], "birefringence": 0.283, "reflectance_below_the_gap": 0.144, "electronic_polarisability_Å3_per_formula_unit": 20.8, "electronic_permittivity_tensor": [[5.34, 0, 0], [0, 5.34, 0], [0, 0, 4.11]], "born_charges_e": [{"site": "Ag", "mean": 0.87, "tensor": [[1.05, 0, 0], [0, 1.05, 0], [0, 0, 0.51]]}, {"site": "Sr", "mean": 2.84, "tensor": [[2.65, 0, 0], [0, 2.66, 0], [0, 0, 3.2]]}, {"site": "Cu", "mean": 0.95, "tensor": [[1.14, 0, 0], [0, 1.14, 0], [0, 0, 0.57]]}, {"site": "Se", "mean": -2.06, "tensor": [[-2.43, 0, 0], [0, -2.32, 0], [0, 0, -1.43]]}, {"site": "F1", "mean": -1.68, "tensor": [[-1.37, 0, 0], [0, -1.37, 0], [0, 0, -2.3]]}, {"site": "F2", "mean": -1.69, "tensor": [[-1.38, 0, 0], [0, -1.38, 0], [0, 0, -2.3]]}]}, "structure": {"cell": {"a": 4.11, "c": 9.107}, "sites": [["Ag", "1a", 0, 0, 0], ["Sr", "2g", 0, 0.5, 0.3463], ["Cu", "1b", 0.5, 0.5, 0], ["Se", "2g", 0, 0.5, 0.815], ["F", "1c", 0.5, 0.5, 0.5], ["F", "1d", 0, 0, 0.5]], "relaxed_in": "r²SCAN", "starting_structure": "a calculated one from the Open Quantum Materials Database"}, "ground_state": {"method": "r²SCAN", "program": "dft", "energy_above_hull_meV_per_atom": 29, "magnetic_order": "none"}, "notes_on_the_results": {"notes": ["The structure's stability wasn't tested in HSE06. In r²SCAN a vibration at Γ is imaginary, at 22i cm⁻¹."]}, "run_times": {"this_property": ["HSE06 single point (8 atoms, 32 k-points): 9 s on 16 vCPUs (Intel Xeon).", "HSE06 DFPT permittivity and Born charges with their ground state (8 atoms, 32 k-points, 400-point k-mesh for the field's response in a reduced basis, 864-point k-mesh for the sum of the electric susceptibility, 18-point k-mesh for the exact exchange in that response): 12 min on 32 vCPUs (Intel Xeon).", "Together these used 6.5 vCPU-hours."]}}